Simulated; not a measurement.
{"formula": "K2Hg2PtCl8", "space_group": "C2/m", "property": "effective masses", "method": {"name": "r²SCAN+rVV10 without spin–orbit coupling or phonons, as the bare bands' conductivity masses, averaged over each edge's carriers at 300 K", "program": "The DFT code and BoltzTraP2 26.3.1"}, "notes": ["A carrier's mass is the harmonic mean over directions.", "The distance to the next band is the least at one k-point, among the states within 0.1 eV of the edge.", "Spin–orbit coupling on its heavy atoms can change the masses markedly.", "Coordinates of k are in the reciprocal axes of the conventional cell.", "The remaining notes are on the crystal's structure and ground state.", "In our tests on compounds of Rh, Ir, Pd, Pt or Au with oxygen or a halogen, the gap in r²SCAN+rVV10 was typically 30 to 50% narrower than HSE06's, which may itself be too wide.", "With spin–orbit coupling a gap in r²SCAN+rVV10 is usually too narrow, so it needn't be nearer the real one than the gap without."], "caution": "Some of these results are doubtful; see the notes after them.", "structure": {"cell": {"a": 11.159, "b": 6.585, "c": 9.638, "beta": 108.18}, "sites": [["K", "4i", 0.3967, 0, 0.1678], ["Hg", "4i", 0.1334, 0, 0.4032], ["Pt", "2a", 0, 0, 0], ["Cl", "4i", 0.0878, 0, 0.6911], ["Cl", "4i", 0.3539, 0, 0.5003], ["Cl", "8j", 0.1359, 0.244, 0.1331]], "relaxed_in": "r²SCAN+rVV10", "starting_structure": "a calculated one, made by putting other elements into a structure from the Materials Project or the Crystallography Open Database and relaxing it with the learned potential PET-OMat"}, "values": {"electron_mass_mₑ": 0.84, "electron_masses_by_direction_mₑ": {"at 4° from the normal to the bc plane": 0.47, "along b": 1.1, "at 4° from c": 1.9}, "electron_density_of_states_mass_mₑ": 0.9, "effective_density_of_conduction_states_at_300_K_per_cm3": 2.1e+19, "conduction_bottom_at": "Γ", "distance_to_the_next_conduction_band_eV": 0.59, "hole_mass_mₑ": 12, "hole_masses_by_direction_mₑ": {"along b": 7.0, "at 11° from c": 13, "at 11° from the normal to the bc plane": 28}, "hole_density_of_states_mass_mₑ": 15, "effective_density_of_valence_states_at_300_K_per_cm3": 1.5e+21, "valence_top_at": "zone-boundary point k = (0.5, 0.5, 0)", "distance_to_the_next_valence_band_eV": 0.0}, "ground_state": {"method": "r²SCAN+rVV10", "program": "dft", "energy_above_hull_meV_per_atom": 12, "magnetic_order": "none"}, "notes_on_the_results": {"notes": ["The remaining notes are on the crystal's structure and ground state.", "The crystal's strongest bonds, judged by their lengths, formed layers before its relaxation, and now form a three-dimensional network."], "on_the_method": {"known_error": "We have no test on bands as narrow as its holes', whose masses depend strongly on the functional, and whose real carriers often hop as small polarons."}}, "run_times": {"this_property": ["r²SCAN+rVV10 single point with band energies, 5 runs (13 atoms, 30 k-points): from 15 s (bands at 57 k-points) to 33 s (bands at 290 k-points) on 16 vCPUs (Intel Xeon), summing to 2.0 min.", "BoltzTraP2, band interpolation and Boltzmann transport (13 atoms, 5 bands, 572 irreducible k-points): 6 s on 4 vCPUs (Intel Xeon).", "Together these used 32 vCPU-minutes."]}}